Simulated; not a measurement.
{"material": "amorphous W₇₀B₁₈Nb₁₂", "nominal_atomic_percent": {"B": 18.0, "Nb": 12.0, "W": 70.0}, "how_its_cells_were_made": "The learned potential PET-MAD-S 1.6 cooled 6 melts of about 100 atoms (starting temperature 4500 K) at 120 K/ps, with its pressure corrected to DFT's, to 45% of their starting temperature, and then to 300 K in a few ps. VASP, in r²SCAN at one k-point, without spin, then relaxed each glass's atoms and volume at 0 K. So fast a quench leaves more disorder than a real glass has, and the composition may really crystallise or unmix.", "cells": 6, "density": {"method": "The volume that VASP's r²SCAN gave after the learned potential's quench.", "known_error": "Against 31 measured amorphous metals it was 3% high on average, and its root-mean-square error in a change was 9%.", "g_per_cm3": 15.9}, "resistivity": {"method": "Calculated by the Kubo–Greenwood formula, in r²SCAN without spin, by our plane-wave PAW DFT code, at 500 eV on a shifted 3×3×3 mesh. The formula's delta function is broadened to a half-width of 0.1 eV at 1/e of its height. The cells' conductivities are averaged over the axes and then over the cells. The structure is VASP's relaxed one, with no thermal motion, so the temperature enters only by the Fermi function. Spin–orbit coupling, localisation beyond the cell, and a real sample's impurities, voids and surfaces are left out.", "known_error": "It narrowly missed our bar on 93 measured amorphous metals with under 40% of Mn, Fe and Co. It was about 10% low on average, and the root-mean-square error of the logarithm was 26% (32% among films), against 53% for one constant. By a split made afterwards, the 71 that are based on transition metals give 21% against 28%, with 83% of clearly different pairs in the right order, where our bar is 85%. All ten that measure over 300 µΩ cm came out at 0.4 to 0.7 of that. Only one of the 93 held nitrogen, and none was a boride or phosphide of an early transition metal.", "numerical_tests": "In tests on other cells, a 4×4×4 mesh moved seven resistivities by −2 to +7%. In PBEsol, 200 atoms moved three glasses' by about 1%, and raised a better conductor's by 19%. Our own sum on VASP's matrix elements agreed within 3% in three cells, in r²SCAN and PBEsol.", "cautions": ["Some of these results are doubtful; see the notes after them."], "at_300_k_microohm_cm": 156.0, "its_standard_error_over_the_cells": 3.0, "by_cell_microohm_cm": {"1": 160.0, "2": 160.0, "3": 143.0, "4": 155.0, "5": 164.0, "6": 158.0}, "at_other_broadenings_microohm_cm": {"0.05 eV": 163.0, "0.2 eV": 152.0, "0.4 eV": 145.0}, "notes_on_the_results": {"cautions": ["In cells 1 and 2, the program found no broadening at which the conductivity is level at 300 K.", "Among the checked alloys that were calculated at 100 to 200 µΩ cm, one constant did as well as this method (22%), so a small difference from another such alloy may not be real."]}}, "thermal_conductivity": {"method": "The electrons' part is from the same Kubo–Greenwood sums, in r²SCAN without spin, by our plane-wave PAW DFT code. The vibrations' part is by the harmonic theory of Allen and Feldman, in r²SCAN without spin, by our plane-wave PAW DFT code. That relaxed the atoms of cells 1 and 2 again, and found the force constants by perturbation theory, at 500 eV and Γ with the levels smeared by 0.2 eV. They were interpolated to 4×4×4 wavevectors, and the theory's delta function was given a standard deviation of 0.52 to 0.53 meV. The structure is frozen at every temperature. Anharmonicity and the long free paths of sound waves are left out.", "known_error": "It failed our check on 17 totals from laboratories, with a root-mean-square error of the logarithm of 44%, against 42% for a guess from one resistivity for all. Without one paper's three Fe–Sn films, whose values are indirect, those are 27 and 39%. By a split made afterwards, the seven non-magnetic ones, all bulk glasses of Zr or Pd, give 9 and 15%, but are too few to judge by. The electrons' part has the resistivity's error. In five non-magnetic glasses the vibrations' part was 0.4 to 0.8 of what the measured total leaves after the Wiedemann–Franz law. Only room temperature was compared.", "total_at_300_k_w_per_m_k": 5.21, "electrons_part_at_300_k_w_per_m_k": 4.65, "their_lorenz_number_v2_per_k2": 2.42e-08, "vibrations_part_at_300_k_w_per_m_k": 0.56, "total_by_temperature_w_per_m_k": {"100 K": 2.02, "150 K": 2.85, "200 K": 3.65, "250 K": 4.43, "300 K": 5.21, "400 K": 6.78, "500 K": 8.41, "600 K": 10.1}}, "thermopower": {"method": "The same Kubo–Greenwood sums, in r²SCAN without spin, by our plane-wave PAW DFT code.", "known_error": "It isn't converged in the mesh or the broadening, and halving or doubling that flipped its sign in about a third of 270 alloys. In three papers' nine glasses, eight of them based on Ca or Ga, its sign was right, and its root-mean-square error was 4 µV/K, against 6 for guessing zero. It didn't follow their changes with composition.", "at_300_k_microvolt_per_k": -1.4, "its_standard_error_over_the_cells": 0.8, "at_other_broadenings_microvolt_per_k": {"0.05 eV": -2.9, "0.2 eV": -0.1}}, "density_of_states": {"method": "Our sums over the same levels, in r²SCAN without spin, by our plane-wave PAW DFT code, each broadened by exp(−x²/s²) with s = 0.15 eV, and counting both spins.", "known_error": "It wasn't checked against measurements. A measured Sommerfeld coefficient is larger than the bare one, by the electrons' coupling to vibrations and spins.", "at_the_fermi_level_per_ev_and_atom": 0.55, "bare_sommerfeld_coefficient_mj_per_k2_and_mole_of_atoms": 1.3, "by_depth_below_the_fermi_level_per_ev_and_atom": {"0.5 eV": 0.65, "1 eV": 0.75, "1.5 eV": 0.84, "2 eV": 0.95, "2.5 eV": 1.03, "3 eV": 1.05, "3.5 eV": 0.95, "4 eV": 0.79, "4.5 eV": 0.65, "5 eV": 0.57, "5.5 eV": 0.48, "6 eV": 0.4, "6.5 eV": 0.3, "7 eV": 0.2, "7.5 eV": 0.09, "8 eV": 0.08}}, "thermodynamics": {"method": "Our harmonic sums over the modes of cells 1 and 2, in r²SCAN without spin, by our plane-wave PAW DFT code, at constant volume and with no part for electrons or spins.", "known_error": "They weren't checked against measurements. They leave out anharmonicity, expansion, the glass transition and the configurational entropy.", "heat_capacity_j_per_g_k": {"100 K": 0.102, "150 K": 0.128, "200 K": 0.142, "250 K": 0.151, "300 K": 0.157, "400 K": 0.164, "500 K": 0.168, "600 K": 0.17}, "vibrational_entropy_at_300_k_j_per_k_and_mole_of_atoms": 31.5, "zero_point_energy_mev_per_atom": 39.8}, "run_times": ["r²SCAN ground state and Kubo–Greenwood sums in our DFT code, 6 runs (100 atoms): 164 to 255 s each on 16 vCPUs (AMD EPYC).", "r²SCAN relaxation, perturbation theory and Allen–Feldman sums in our DFT code, 2 runs (100 atoms): 639 to 831 s each on 16 vCPUs (AMD EPYC)."]}